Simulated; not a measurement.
{"formula": "MgGeN2", "space_group": "I-42d", "property": "spin–orbit splittings at the band edges", "method": {"name": "r²SCAN with spin–orbit coupling", "program": "dft", "known_error": "In our tests on 11 semiconductors with no atom heavier than tellurium, r²SCAN's split-off energies were typically 5% under the measured ones (in Carrier and Wei, arXiv:cond-mat/0403409), while its gaps are usually too narrow, and its spin splittings have had only one test against measurement (Sakano et al., arXiv:1205.3005)."}, "notes": ["The bands, and so the gap, were made self-consistent with spin–orbit coupling, with no atom moved.", "The remaining notes are on the crystal's structure and ground state.", "The gap in r²SCAN is typically 20 to 30% too narrow, by our tests."], "structure": {"cell": {"a": 4.681, "c": 8.56}, "sites": [["Mg", "4a", 0, 0, 0], ["Ge", "4b", 0, 0, 0.5], ["N", "8d", 0.2889, 0.25, 0.125]], "relaxed_in": "r²SCAN", "starting_structure": "a calculated one from the Alexandria database"}, "values": {"r²SCAN_gap_without_the_coupling_eV": 3.19, "r²SCAN_gap_with_the_coupling_eV": 3.19, "valence_top_at": "Γ", "conduction_bottom_at": "Γ", "valence_spin_splitting_meV": 0, "valence_spin_splitting_coefficient_α_eV_Å": "under 0.05", "conduction_spin_splitting_meV": 0, "conduction_spin_splitting_coefficient_α_eV_Å": "under 0.05"}, "measured": ["Measured on MgGeN2 (Pna21): band gap 4.28 eV (film, optical transmittance)."], "ground_state": {"method": "r²SCAN", "program": "dft", "energy_above_hull_meV_per_atom": 27, "magnetic_order": "none"}, "notes_on_the_results": {"notes": ["Without the coupling, the valence edge at Γ has three levels within 165 meV. With it, the second pair of levels there lies 160 meV lower than the first, and the third 172 meV lower. The closest fit to one threefold level has a split-off energy of 16 meV. That doesn't count as a value, since unrelated levels can fit so small an energy by chance.", "Without the coupling, the conduction edge isn't a threefold level that lies clear of the other bands, so it gets no split-off energy.", "Spins at the valence edge: the band's two branches lie within 1 meV of each other. Near Γ they have no splitting that is linear in k, or one with a coefficient under 0.05 eV Å.", "Spins at the conduction edge: the band's two branches lie within 1 meV of each other. Near Γ they have no splitting that is linear in k, or one with a coefficient under 0.05 eV Å.", "The remaining notes are on the crystal's structure and ground state.", "The crystal lies 27 meV per atom above another structure of this formula, one from the Materials Project in space group Pna2_1."]}, "run_times": {"this_property": ["r²SCAN+SOC single point with band energies (8 atoms, 5×5×5 k-mesh, with a search for the band edges): 14 s on 16 vCPUs (AMD EPYC)."]}}